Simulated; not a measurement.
{"reaction": "Ba(OMe)2 → Ba(OMe) + OMe", "what": "Loss of OMe from dimethoxobarium as a radical, in the gas", "ligands": {"OMe": "methoxo"}, "about": "Each species is calculated as one uncharged molecule in vacuum, in its lowest form found, whatever its form in a real solid, liquid or vapour. Molecules are chosen to fill series, and some have never been made.", "series": ["Loss of OMe from M(OMe)2 as a radical, in the gas", "Loss of X from BaX2 as a radical, in the gas"], "method": {"program": "The DFT code, in Gaussian basis sets, with all electrons and scalar relativity (X2C).", "structures": "Shapes, conformers and spins were searched with the learned potential OrbMol-v2. The lowest few of each spin were then relaxed in PBE0-D3(BJ), which also gave the harmonic vibrations. That used x2c-TZVPPall on C and H, and the energies' basis on other atoms.", "energies": "Single points on those structures, each with a search for lower electronic states, in x2c-TZVPPall (quadruple zeta from K on) with added diffuse functions, and with no counterpoise correction. Open shells are unrestricted, and so is a singlet where that lowers it. Each species has the spin that is lowest in ωB97M-V, which is the main method. ωB97M(2) is a double hybrid.", "CCSD(T)": "On restricted Hartree–Fock orbitals, in x2c-TZVPPall, plus MP2's change on going to x2c-QZVPPall with added diffuse functions. Hf to Hg instead have cc-pwCVTZ-PP and cc-pwCVQZ-PP, with core potentials. The valence is correlated, with any shells just under it, and the rest is frozen. It isn't extrapolated to a complete basis.", "thermal_terms": "An ideal gas at 1 bar, of rigid rotors with PBE0-D3(BJ)'s unscaled harmonic vibrations. The entropy of modes under about 100 cm⁻¹ is damped by Grimme's formula. Only one conformer counts, so entropies and free energies of floppy molecules are rough. All the methods share these terms, and the spin–orbit shift.", "charges_and_bond_orders": "Intrinsic charges and spin populations come from the DFT code's own form of intrinsic atomic orbitals, and bond orders are Wiberg–Mayer indices in similar orbitals.", "spin_orbit_coupling": "Its shift is that of self-consistent two-component PBE0, in a triple-zeta basis with spin–orbit core potentials on heavy atoms. A light degenerate radical has its first-order lowering instead, and a free F, Cl or Br atom has its hydride's shift plus that lowering (an atom's from the DFT code's built-in PBE atom)."}, "check_against_measurements": "This reaction counts as unchecked, as the check had too few cases like it. On 36 measured main-group bond enthalpies (nearly all to H, halogens or alkyls, and none of them to Ga or In), ωB97M-V is off by a mean of 10 kJ/mol (3.1%), and passes the marks that were set beforehand.", "check_of_the_search": "Of 139 random reactions that were searched again, with 2.5 times the effort and other random starts, 0 of 263 species and 2 of 32 saddles came out over 4 kJ/mol lower. The largest fall in a barrier was 41 kJ/mol (13%). The reaction enthalpies moved by a mean of 0.1 kJ/mol (0.04%). That leaves out 1 whose repeat hadn't ended.", "products_less_reactants": {"enthalpy_at_298_K_kJ_per_mol": {"ωB97M-V": 386.5, "PBE0-D3(BJ)": 363.0, "r²SCAN-D4": 367.4, "ωB97M(2)": 376.3, "CCSD(T)": 380.7}, "agreement": "The 5 values agree on its sign. They span 24 kJ/mol, or 6% of ωB97M-V's.", "its_parts_kJ_per_mol": {"ωB97M-V electronic energy": 396.5, "spin–orbit shift": -0.5, "PBE0-D3(BJ) zero-point energy": -8.6, "heating to 298 K": -0.8}, "PBE0-D3(BJ)_entropy_at_298_K_J_per_mol_K": 123, "ωB97M-V_Gibbs_energy_at_1_bar_kJ_per_mol": {"298 K": 350, "500 K": 322, "700 K": 294}, "D3(BJ)_dispersion's_part_of_PBE0's_value_kJ_per_mol": 1.8}, "the_broken_bond_in_PBE0-D3(BJ)": {"ligand": "OMe", "distances_Å": {"Ba–O": 2.253}, "bond_order": 0.32, "relaxed_force_constant_N_per_m": 176, "ligand's_intrinsic_charge_e": -0.98, "ligand's_Bader_charge_e": -0.79, "electronic_energy_to_part_the_unrelaxed_fragments_kJ_per_mol": 380, "their_relaxation_afterwards_kJ_per_mol": {"the rest": -4, "the ligand": -5}}, "ceilings_on_the_rate": {"method": "A rough ceiling, as no path was searched: the equilibrium constant, times the rate at which the two products would rejoin if every collision of hard spheres 5 Å across did so, and at most kT/h. A barrier to rejoining, a change of spin or the need to line up makes the real rate lower, perhaps by powers of ten. It's the forward rate alone, in the high-pressure limit, so a small molecule at a reactor's pressure can be far slower, and a surface far faster. The rates aren't checked against measurements, and an error of 10 kJ/mol changes one 8-fold at 300 °C. The methods share their entropies, whose error can be tenfold too, and isn't in the spread.", "200 °C": {"log10_of_the_rate_per_s": {"ωB97M-V": -26.1, "PBE0-D3(BJ)": -23.5, "r²SCAN-D4": -24.0, "ωB97M(2)": -24.9, "CCSD(T)": -25.4}, "spread_across_methods_in_powers_of_ten": 2.6, "in_ωB97M-V": {"set_by": "the products' parting", "ΔH_kJ_per_mol": 385, "log10_of_the_prefactor_of_exp(−ΔH/RT)_per_s": 16.4}}, "300 °C": {"log10_of_the_rate_per_s": {"ωB97M-V": -18.6, "PBE0-D3(BJ)": -16.4, "r²SCAN-D4": -16.8, "ωB97M(2)": -17.6, "CCSD(T)": -18.0}, "spread_across_methods_in_powers_of_ten": 2.1, "in_ωB97M-V": {"set_by": "the products' parting", "ΔH_kJ_per_mol": 384, "log10_of_the_prefactor_of_exp(−ΔH/RT)_per_s": 16.4}}, "400 °C": {"log10_of_the_rate_per_s": {"ωB97M-V": -13.3, "PBE0-D3(BJ)": -11.5, "r²SCAN-D4": -11.8, "ωB97M(2)": -12.5, "CCSD(T)": -12.8}, "spread_across_methods_in_powers_of_ten": 1.8, "in_ωB97M-V": {"set_by": "the products' parting", "ΔH_kJ_per_mol": 382, "log10_of_the_prefactor_of_exp(−ΔH/RT)_per_s": 16.4}}}, "species": [{"species": "Ba(OMe)2", "name": "dimethoxobarium", "formula": "C2H6BaO2", "spin": "singlet", "starts_relaxed": {"by the learned potential": 32, "by DFT, until clearly higher": 1}, "in_PBE0-D3(BJ)": {"bonds_to_the_centre": [{"ligand": "OMe", "count": 2, "distances_Å": {"Ba–O": 2.252}, "bond_order": 0.32, "relaxed_force_constant_N_per_m": 177, "ligand's_intrinsic_charge_e": -0.98}], "angles_degrees": {"O–Ba–O": [122]}, "centre's_charge_e": {"intrinsic": 1.95, "Bader": 1.59}, "dipole_moment_D": 5.2, "highest_filled_level_eV": -6.11, "orbital_gap_eV": 5.01, "zero_point_energy_kJ_per_mol": 209.4, "entropy_at_298_K_J_per_mol_K": 407, "strongest_harmonic_infrared_bands_[cm⁻¹,km/mol]": [[344, 214], [1153, 573], [1175, 221], [2937, 436], [2978, 373]], "atoms_Å": "Ba 0.000 0.000 0.000; C -0.891 -0.260 3.499; O -0.697 -0.138 2.137; H -0.651 0.670 4.038; H -0.264 -1.050 3.942; H -1.935 -0.508 3.749; C 3.542 -0.369 -0.655; O 2.174 -0.212 -0.554; H 3.866 -1.387 -0.386; H 3.906 -0.182 -1.678; H 4.093 0.320 0.006"}}, {"species": "Ba(OMe)", "name": "methoxobarium", "formula": "CH3BaO", "spin": "doublet", "⟨S²⟩_in_ωB97M-V": 0.75, "starts_relaxed": {"by the learned potential": 24, "by DFT, until clearly higher": 3}, "in_PBE0-D3(BJ)": {"bonds_to_the_centre": [{"ligand": "OMe", "count": 1, "distances_Å": {"Ba–O": 2.178}, "bond_order": 0.36, "relaxed_force_constant_N_per_m": 228, "ligand's_intrinsic_charge_e": -1.0}], "centre's_charge_e": {"intrinsic": 1.0, "Bader": 0.77}, "centre's_intrinsic_spin_population": 0.98, "dipole_moment_D": 1.32, "highest_filled_level_eV": -3.2, "orbital_gap_eV": 1.8, "zero_point_energy_kJ_per_mol": 105.4, "entropy_at_298_K_J_per_mol_K": 297, "strongest_harmonic_infrared_bands_[cm⁻¹,km/mol]": [[382, 46], [1159, 393], [1470, 16], [2970, 205], [3023, 69]], "atoms_Å": "Ba 0.000 0.000 0.000; C 0.382 1.719 -3.102; O 0.233 1.050 -1.895; H 0.264 2.804 -2.980; H 1.374 1.545 -3.540; H -0.362 1.391 -3.840"}}, {"species": "OMe", "name": "methoxyl radical", "formula": "CH3O", "smiles": "C[O]", "spin": "doublet", "⟨S²⟩_in_ωB97M-V": 0.754}], "run_times": ["search over shapes, conformers and spins, with the learned potential OrbMol-v2, 3 runs (5 to 11 atoms): 16 to 39 s each on 4 vCPUs (AMD EPYC).", "PBE0-D3(BJ) relaxations and vibrations, in the DFT code, 3 runs (5 to 11 atoms): 26 to 379 s each on 4 vCPUs (AMD EPYC).", "single points in four functionals, with PBE0's charges and bond orders, in the DFT code, 3 runs (5 to 11 atoms): 17 to 154 s each on 4 vCPUs (AMD EPYC).", "PBE0 single points without and with spin–orbit coupling, in the DFT code, 3 runs (5 to 11 atoms): 7 to 32 s each on 4 vCPUs (AMD EPYC).", "CCSD(T) in a triple-zeta basis, and MP2 in a quadruple-zeta one, in the DFT code (11 atoms): 56 s on 16 vCPUs (AMD EPYC).", "CCSD(T) in a triple-zeta basis, and MP2 in a quadruple-zeta one, in the DFT code (6 atoms): 97 s on 8 vCPUs (AMD EPYC).", "CCSD(T) in a triple-zeta basis, and MP2 in a quadruple-zeta one, in the DFT code (5 atoms): 16 s on 4 vCPUs (AMD EPYC).", "PBE0-D3(BJ) single points of the two unrelaxed fragments, in the DFT code (6 atoms): 14 s on 4 vCPUs (AMD EPYC)."]}